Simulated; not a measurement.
{"material": "amorphous LaAlO₃", "defect": "interstitial C", "method": "These results are calculated by density functional theory, in the hybrid HSE06 unless a key names another functional. The film is modelled by 6 periodic cells, with no surface, which were chosen from 8 for a low energy and a wide gap. First the learned potential PET-MAD-S 1.6 quenched them from the melt at about 60 K/ps, with springs to keep hot anions from pairing. r²SCAN then aged each by keeping whichever of over 100 local disturbances lowered it, and r²SCAN+rVV10 relaxed it to zero stress. Plain r²SCAN then relaxed its atoms once more. Each site is a random hollow of a cell. The film only relaxes about the defect, and isn't melted or annealed with it, so an impurity that was there during growth may be bonded otherwise. The search can move the defect by a bond or more, and to another place at each charge. Our plane-wave PAW DFT code relaxed each charge at fixed volume and spin, first in r²SCAN (500 eV) from distorted starts and from the neighbouring charges' structures, and then in HSE06 (450 eV) from the best of those, at the k-point (¼, ¼, ¼), with Γ too for the band edges. Spin–orbit coupling and zero-point motion are left out. Charged cells have Kumagai and Oba's correction, and vertical levels that of Gake et al., both in our own code, with the film's dielectric constants from perturbation theory in r²SCAN, at Γ in one to three of its cells.", "known_error": "In our tests, mostly on vacancies, H and main-group guests in oxides and nitrides, a site's thermodynamic level in HSE06 moved by 0.05 eV in VASP at the same structures (root mean square), by 0.2 in a cell four times as large, and by 0.2 with 60% more starts, which moved a mean of six sites by 0.1. Most hardly moved, and a few by 1 eV or more. Those starts moved HSE06's vertical levels by 0.4 eV, and formation energies in both HSE06 and r²SCAN by 0.2, apart from two sites in Si₃N₄. Where we compared them, HSE06's gaps of such cells lay from about 1.5 eV under measured ones (SiO₂ and AlN) to about 1 over (Nb₂O₅), so whether a level near an edge is in a real film's gap isn't settled.", "check_against_measurements": "In HSE06, eleven vertical levels in amorphous oxides were 0.9 eV from measured absorption, photoemission and detrapping energies (root mean square), which misses our bar of 0.6, though an absorption also has the attraction that these leave out. The error in a change was 1.2 eV, against 2.1 for predicting none. HSE06's thermodynamic levels in two silicate glasses failed against redox potentials in melts: under 80% of pairs were in order, and changes were worse than predicting none. A melt compensates each charge and these cells don't, and the errors follow the defect's charge, by about 1 eV for each unit.", "definitions": "A level is the Fermi level at which two relaxed charges are equal in energy, whatever barrier lies between them. A vertical level keeps the atoms of its first charge, and has no attraction between electron and hole. Each method's edges are its own highest filled and lowest empty levels of the same cell with nothing added. They can be tail states, and they and the film's own traps can lie on the miscoordinated atoms that a fast quench leaves. U is the level at which a charge gains an electron less that at which it loses one. It is given only at sites where every carrier is on or beside the defect, and the spin on the C changes in both steps with no bond between anions made or broken, so its mean needn't be the difference of the mean levels. A carrier counts as spread if under about half of it lies in a sphere of 15 atoms' volume. So small a cell can't hold a shallow, hydrogen-like state. A state with no unpaired electron is spin-restricted. Each method has its own state of each charge, which is the lowest that it found, except that one with a spread carrier has to be 0.7 eV lower to count, and one with a carrier trapped elsewhere 0.5 eV. Charges that weren't tried can be lower, as the film itself can trap further carriers. A bond is any contact within 0.45 Å of the covalent radii's sum that no third atom bridges at over 80°. Formation energies have the Fermi level at the method's own valence edge, and exchange atoms with graphite. They leave out what the glass itself gained, where undoing the defect shows a gain. If the C held all the change, its formal valence would be the charge. An atom's spin or share is that in its Voronoi cell.", "charges_tried": ["+4", "+3", "+2", "+1", "0", "−1", "−2", "−3", "−4"], "site": "2 of 6", "place_angstrom": [9.66, 2.34, 3.04], "the_host_cells_atoms_by_number_of_bonds_in_r2scan": {"Al": {"4": 21}, "La": {"6": 4, "7": 9, "8": 5, "9": 3}, "O": {"3": 17, "4": 43, "5": 3}}, "structure_before_relaxing_made_from_the_r2scan_host": {"lattice_angstrom": [[11.411, -0.065, 0.473], [-0.072, 11.292, -0.058], [0.481, -0.054, 11.593]], "positions_angstrom": {"Al1": [11.92, 5.52, 1.99], "Al2": [7.65, 8.76, 8.84], "Al3": [3.62, 9.73, 10.02], "Al4": [2.26, 4.85, 5.57], "Al5": [9.8, 1.09, 1.59], "Al6": [4.79, 3.87, 7.69], "Al7": [2.15, 7.43, 3.64], "Al8": [1.24, 0.4, 2.74], "Al9": [10.94, 6.61, 10.83], "Al10": [7.54, 11.59, 9.66], "Al11": [1.24, 2.41, 1.08], "Al12": [5.51, 10.56, 7.52], "Al13": [8.91, 5.59, 6.35], "Al14": [5.72, 2.47, 2.83], "Al15": [5.04, 7.95, 3.65], "Al16": [11.21, 4.38, 7.81], "Al17": [11.03, 9.11, 3.89], "Al18": [5.98, 10.92, 4.45], "Al19": [9.51, 6.64, 3.52], "Al20": [9.07, 0.08, 4.43], "Al21": [2.03, 7.95, 8.75], "La22": [8.03, 2.12, 7.08], "La23": [11.22, 7.58, 7.05], "La24": [10.89, 3.4, 4.6], "La25": [10.33, 2.48, 10.2], "La26": [11.61, 0.79, 6.89], "La27": [2.59, 9.81, 5.88], "La28": [4.68, 11.22, 0.88], "La29": [6.4, 4.93, 4.74], "La30": [2.49, 4.85, 9.91], "La31": [4.94, 7.1, 7.62], "La32": [2.52, 1.21, 9.29], "La33": [8.25, 9.52, 1.08], "La34": [7.91, 5.55, 9.33], "La35": [8.18, 4.66, 1.39], "La36": [7.71, 8.44, 5.52], "La37": [4.89, 7.22, 0.02], "La38": [5.85, 3.12, 10.69], "La39": [0.9, 8.65, 0.45], "La40": [3.65, 1.87, 5.25], "La41": [10.57, 10.08, 9.61], "La42": [3.56, 4.71, 2.23], "O43": [9.11, 0.75, 8.87], "O44": [8.82, 0.12, 2.7], "O45": [9.65, 6.81, 5.29], "O46": [10.56, 2.89, 7.22], "O47": [4.68, 3.48, 3.88], "O48": [9.83, 9.89, 4.88], "O49": [9.22, 5.48, -0.69], "O50": [0.68, 5.33, 6.11], "O51": [7.92, 3.22, 9.22], "O52": [4.08, 0.08, 10.56], "O53": [10.43, 5.29, 2.9], "O54": [11.34, 1.49, 2.53], "O55": [7.36, 6.26, 6.75], "O56": [5.52, 7.23, 5.2], "O57": [8.68, 4.12, 5.49], "O58": [3.75, 9.01, 11.64], "O59": [9.81, 11.26, 0.18], "O60": [1.78, 3.25, 4.93], "O61": [10.53, 8.25, 11.41], "O62": [6.6, 7.56, 9.55], "O63": [9.93, 1.41, 5.13], "O64": [9.84, 5.5, 7.81], "O65": [6.07, 9.25, 0.84], "O66": [1.69, 0.32, 4.42], "O67": [11.75, 6.11, 0.35], "O68": [5.41, 0.83, 3.42], "O69": [0.8, 8.3, 4.4], "O70": [10.1, 8.11, 2.78], "O71": [1.58, 6.9, 2.04], "O72": [3.97, 3.02, 9.0], "O73": [4.21, 9.69, 8.34], "O74": [3.37, 7.13, 9.54], "O75": [4.88, 10.88, 5.86], "O76": [2.4, 1.2, 1.7], "O77": [0.5, 7.11, 8.93], "O78": [2.4, 7.83, 7.04], "O79": [4.92, 2.62, 1.3], "O80": [9.18, 8.35, 8.1], "O81": [8.06, 9.93, 10.06], "O82": [2.54, 0.83, 6.97], "O83": [7.84, 6.34, 3.25], "O84": [6.92, 0.94, 11.19], "O85": [3.41, 8.65, 3.8], "O86": [6.45, 0.52, 8.38], "O87": [5.79, 3.03, 6.52], "O88": [11.96, 4.01, 9.31], "O89": [1.6, 2.62, 10.98], "O90": [6.64, 9.19, 7.42], "O91": [9.86, 2.6, 12.53], "O92": [7.56, -0.02, 5.32], "O93": [5.54, 5.1, 8.67], "O94": [6.94, 5.09, 11.51], "O95": [2.67, 5.9, 4.26], "O96": [6.22, 9.33, 3.75], "O97": [4.9, 6.7, 2.41], "O98": [0.39, 9.89, 7.0], "O99": [1.85, 9.47, 9.71], "O100": [3.58, 5.05, -0.03], "O101": [11.72, 0.84, 9.28], "O102": [1.25, 4.02, 1.84], "O103": [11.96, 10.05, 2.72], "O104": [3.56, 4.73, 6.75], "O105": [7.18, 3.36, 3.02], "C106": [9.66, 2.34, 3.04]}}, "gap_in_hse06_ev": 5.29, "gap_in_r2scan_ev": 4.23, "levels": [{"charges": "+4/+3", "above_valence_edge_in_hse06_ev": 3.25, "below_conduction_edge_in_hse06_ev": 2.05, "above_valence_edge_in_r2scan_ev": 2.43}, {"charges": "+3/+2", "above_valence_edge_in_hse06_ev": 1.63, "below_conduction_edge_in_hse06_ev": 3.66, "above_valence_edge_in_r2scan_ev": 0.98}, {"charges": "+2/+1", "above_valence_edge_in_hse06_ev": 3.73, "below_conduction_edge_in_hse06_ev": 1.57, "above_valence_edge_in_r2scan_ev": 2.89}, {"charges": "+1/0", "above_valence_edge_in_hse06_ev": 4.14, "below_conduction_edge_in_hse06_ev": 1.15, "above_valence_edge_in_r2scan_ev": 3.22, "notes_on_hse06": ["Here neither charge is the lowest anywhere in the gap."]}, {"charges": "0/−1", "above_valence_edge_in_hse06_ev": 3.46, "below_conduction_edge_in_hse06_ev": 1.84, "above_valence_edge_in_r2scan_ev": 2.61, "notes_on_hse06": ["Here neither charge is the lowest anywhere in the gap."]}, {"charges": "−1/−2", "above_valence_edge_in_hse06_ev": 3.98, "below_conduction_edge_in_hse06_ev": 1.31, "above_valence_edge_in_r2scan_ev": 3.24, "notes_on_hse06": ["Here neither charge is the lowest anywhere in the gap."]}, {"charges": "−2/−3", "above_valence_edge_in_hse06_ev": 3.47, "below_conduction_edge_in_hse06_ev": 1.82, "above_valence_edge_in_r2scan_ev": 2.44, "notes_on_hse06": ["Here neither charge is the lowest anywhere in the gap."]}, {"charges": "−3/−4", "above_valence_edge_in_hse06_ev": 3.41, "below_conduction_edge_in_hse06_ev": 1.88, "above_valence_edge_in_r2scan_ev": 2.72}, {"charges": "+4/+2", "above_valence_edge_in_hse06_ev": 2.44, "below_conduction_edge_in_hse06_ev": 2.86, "above_valence_edge_in_r2scan_ev": 1.71}, {"charges": "+1/−1", "above_valence_edge_in_hse06_ev": 3.8, "below_conduction_edge_in_hse06_ev": 1.49, "above_valence_edge_in_r2scan_ev": 2.92, "notes_on_hse06": ["Here neither charge is the lowest anywhere in the gap."]}, {"charges": "−1/−3", "above_valence_edge_in_hse06_ev": 3.72, "below_conduction_edge_in_hse06_ev": 1.57, "above_valence_edge_in_r2scan_ev": 2.84, "notes_on_hse06": ["Here neither charge is the lowest anywhere in the gap."]}, {"charges": "−2/−4", "above_valence_edge_in_hse06_ev": 3.44, "below_conduction_edge_in_hse06_ev": 1.85, "above_valence_edge_in_r2scan_ev": 2.58}, {"charges": "+2/−4", "above_valence_edge_in_hse06_ev": 3.7, "below_conduction_edge_in_hse06_ev": 1.6, "above_valence_edge_in_r2scan_ev": 2.85}], "vertical_levels": [{"from_charge": "+3", "to_charge": "+4", "above_valence_edge_in_hse06_ev": 1.13, "below_conduction_edge_in_hse06_ev": 4.16}, {"from_charge": "+2", "to_charge": "+3", "above_valence_edge_in_hse06_ev": -0.72, "below_conduction_edge_in_hse06_ev": 6.01, "notes_on_hse06": ["Here it lies within the valence band."]}, {"from_charge": "+2", "to_charge": "+1", "above_valence_edge_in_hse06_ev": 5.06, "below_conduction_edge_in_hse06_ev": 0.24}, {"from_charge": "+1", "to_charge": "+2", "above_valence_edge_in_hse06_ev": 2.24, "below_conduction_edge_in_hse06_ev": 3.05}, {"from_charge": "+1", "to_charge": "0", "above_valence_edge_in_hse06_ev": 5.32, "below_conduction_edge_in_hse06_ev": -0.02, "notes_on_hse06": ["Here it lies within the conduction band."]}, {"from_charge": "0", "to_charge": "+1", "above_valence_edge_in_hse06_ev": 2.85, "below_conduction_edge_in_hse06_ev": 2.44}, {"from_charge": "−1", "to_charge": "0", "above_valence_edge_in_hse06_ev": 1.79, "below_conduction_edge_in_hse06_ev": 3.5}, {"from_charge": "−1", "to_charge": "−2", "above_valence_edge_in_hse06_ev": 5.04, "below_conduction_edge_in_hse06_ev": 0.26}, {"from_charge": "−2", "to_charge": "−1", "above_valence_edge_in_hse06_ev": 2.83, "below_conduction_edge_in_hse06_ev": 2.47}, {"from_charge": "−3", "to_charge": "−2", "above_valence_edge_in_hse06_ev": 1.34, "below_conduction_edge_in_hse06_ev": 3.95}, {"from_charge": "−3", "to_charge": "−4", "above_valence_edge_in_hse06_ev": 4.93, "below_conduction_edge_in_hse06_ev": 0.36}, {"from_charge": "−4", "to_charge": "−3", "above_valence_edge_in_hse06_ev": 1.82, "below_conduction_edge_in_hse06_ev": 3.48}], "u_by_charge_in_hse06_ev": {"+3": -1.62, "+2": 2.1, "+1": 0.42, "0": -0.69, "−1": 0.52, "−2": -0.51, "−3": -0.06}, "states_in_hse06": [{"charge": "+4", "unpaired_electrons": 0, "lowest_of_the_charges_tried_at_fermi_levels": "below 2.44 eV", "formation_energy_in_r2scan_ev": -5.04, "correction_included_in_hse06_ev": 1.77, "bonds_of_the_added_C": "O at 1.27, O at 1.27, O at 1.29 Å", "unpaired_electrons_tried_in_either_method": [0], "starts": {"HSE06": 1, "r²SCAN": 13}, "largest_force_ev_per_angstrom": 0.006, "relaxed_positions_of_atoms_that_moved_over_0.15_angstrom": {"Al4": [2.73, 5.0, 5.44], "Al5": [10.13, 0.26, 1.54], "Al7": [2.22, 7.61, 3.64], "Al8": [1.12, 0.63, 2.79], "Al9": [10.73, 6.29, 11.05], "Al10": [7.71, 11.61, 9.37], "Al13": [8.94, 5.49, 6.23], "Al14": [6.0, 2.27, 2.38], "Al16": [11.47, 4.23, 7.48], "Al17": [11.16, 9.16, 4.07], "Al19": [9.64, 6.72, 3.53], "Al21": [1.86, 7.85, 8.97], "La22": [7.97, 2.14, 6.85], "La24": [10.87, 3.25, 4.5], "La25": [10.3, 2.66, 9.71], "La26": [11.34, 0.54, 6.85], "La27": [2.62, 9.62, 6.18], "La28": [4.25, 11.06, 1.01], "La29": [6.1, 4.95, 4.98], "La30": [2.38, 4.81, 10.05], "La31": [4.91, 7.1, 7.79], "La33": [7.93, 8.92, 1.55], "La35": [7.97, 5.13, 1.38], "La37": [4.77, 7.31, -0.01], "La38": [5.69, 3.29, 10.63], "La39": [0.77, 8.69, 0.56], "La40": [3.62, 1.66, 5.15], "La42": [3.74, 4.8, 2.31], "O43": [9.18, 0.68, 8.46], "O44": [8.96, -0.3, 2.7], "O46": [10.61, 2.77, 7.09], "O47": [6.19, 3.91, 2.9], "O48": [9.96, 9.92, 5.07], "O49": [9.37, 4.83, -0.73], "O50": [1.01, 4.69, 5.6], "O51": [8.04, 3.26, 8.92], "O54": [11.26, 1.45, 2.25], "O57": [8.57, 4.09, 5.29], "O58": [3.6, 9.06, 11.66], "O59": [10.48, 10.19, 0.5], "O60": [3.58, 3.76, 4.49], "O61": [9.45, 7.21, 11.84], "O63": [9.72, 1.41, 5.02], "O64": [10.08, 5.35, 7.56], "O65": [5.86, 9.32, 0.81], "O66": [1.23, 1.34, 4.36], "O67": [11.68, 6.07, 0.49], "O68": [5.52, 0.93, 3.46], "O69": [0.92, 8.36, 4.59], "O70": [10.43, 8.12, 2.87], "O74": [3.29, 7.09, 9.68], "O77": [0.22, 7.26, 9.3], "O78": [2.2, 7.67, 7.26], "O79": [4.9, 2.21, 1.06], "O80": [9.13, 8.18, 8.25], "O82": [2.4, 0.66, 6.81], "O83": [7.96, 6.84, 3.06], "O84": [7.6, 1.32, 11.03], "O85": [3.47, 8.87, 3.79], "O87": [5.65, 3.05, 6.44], "O88": [12.21, 3.95, 9.0], "O91": [9.64, 1.11, 11.82], "O93": [5.67, 5.02, 8.73], "O95": [3.0, 6.24, 4.3], "O98": [0.34, 9.77, 7.14], "O100": [3.64, 4.91, 0.02], "O103": [12.13, 10.17, 3.02], "O104": [3.8, 5.1, 6.83], "O105": [7.62, 2.06, 1.51], "C106": [7.94, 1.51, 0.4]}}, {"charge": "+3", "unpaired_electrons": 1, "carriers": "on or beside the defect", "formation_energy_in_r2scan_ev": -2.61, "correction_included_in_hse06_ev": 1.17, "bonds_of_the_added_C": "O at 1.29, O at 1.40, O at 1.41 Å", "atoms_with_most_spin": [{"atom": "C106", "spin": 0.58}, {"atom": "O84", "spin": 0.12, "from_the_added_atom_angstrom": 1.3, "bonds": "C at 1.29, La at 2.64, La at 2.66 Å"}], "unpaired_electrons_tried_in_either_method": [1], "starts": {"HSE06": 1, "r²SCAN": 28}, "largest_force_ev_per_angstrom": 0.01, "relaxed_positions_of_atoms_that_moved_over_0.15_angstrom": {"Al4": [2.49, 5.16, 5.61], "Al5": [10.02, 0.58, 1.59], "Al7": [2.17, 7.62, 3.62], "Al10": [7.83, 11.93, 9.21], "Al16": [11.42, 4.37, 7.64], "La22": [7.8, 2.07, 6.43], "La24": [11.06, 3.27, 4.47], "La25": [10.54, 2.57, 10.15], "La26": [11.35, 0.67, 6.95], "La28": [4.54, 11.13, 1.0], "La29": [6.34, 5.0, 4.62], "La33": [8.07, 9.32, 1.25], "La34": [8.02, 5.84, 9.31], "La38": [5.63, 3.37, 10.78], "La39": [0.67, 8.78, 0.5], "La40": [3.51, 1.96, 5.15], "La41": [10.73, 9.8, 9.75], "La42": [3.4, 4.82, 2.43], "O43": [9.1, 1.46, 8.28], "O44": [9.05, -0.27, 2.76], "O46": [11.17, 2.97, 6.68], "O47": [4.73, 3.5, 3.71], "O48": [9.86, 9.84, 5.09], "O49": [9.36, 5.14, -0.79], "O50": [0.94, 5.59, 6.28], "O51": [7.95, 1.84, 10.65], "O57": [8.56, 4.08, 5.38], "O59": [10.42, 10.62, 0.43], "O60": [2.12, 3.7, 4.64], "O61": [10.21, 7.97, 11.44], "O64": [9.85, 5.21, 7.74], "O65": [5.96, 9.16, 0.75], "O66": [1.48, 0.66, 4.45], "O72": [3.89, 3.16, 8.98], "O78": [2.53, 7.92, 7.11], "O79": [4.99, 2.32, 1.15], "O80": [9.18, 8.08, 8.4], "O81": [8.28, 10.31, 9.71], "O84": [7.67, 0.38, 12.38], "O85": [3.43, 8.86, 3.72], "O86": [6.47, 0.67, 8.28], "O87": [5.61, 3.0, 6.37], "O88": [12.11, 3.88, 9.14], "O89": [1.4, 2.59, 10.94], "O91": [9.51, 1.8, 12.33], "O93": [5.97, 4.81, 8.67], "O95": [2.93, 6.25, 4.34], "O101": [11.58, 0.73, 9.37], "O103": [12.01, 10.06, 2.89], "O104": [3.81, 5.03, 6.8], "C106": [7.69, 1.56, 0.4]}}, {"charge": "+2", "unpaired_electrons": 0, "carriers": "on or beside the defect", "lowest_of_the_charges_tried_at_fermi_levels": "above 2.44 eV and below 3.70 eV", "formation_energy_in_r2scan_ev": -1.63, "correction_included_in_hse06_ev": 0.59, "bonds_of_the_added_C": "O at 1.26, O at 1.29, Al at 2.02 Å", "unpaired_electrons_tried_in_either_method": [0, 2], "starts": {"HSE06": 1, "r²SCAN": 45}, "largest_force_ev_per_angstrom": 0.01, "relaxed_positions_of_atoms_that_moved_over_0.15_angstrom": {"Al4": [2.45, 5.05, 5.65], "Al10": [7.8, 11.75, 9.29], "Al16": [11.36, 4.31, 7.75], "La22": [7.9, 2.02, 6.56], "La24": [11.01, 3.27, 4.47], "La25": [10.6, 2.38, 10.44], "La26": [11.45, 0.72, 6.97], "La28": [4.46, 11.15, 1.03], "La30": [2.33, 4.92, 9.93], "La33": [8.13, 9.74, 0.95], "La34": [8.04, 5.78, 9.35], "La36": [7.67, 8.32, 5.34], "La38": [5.52, 3.55, 10.83], "La41": [10.82, 9.93, 9.72], "La42": [3.44, 4.81, 2.4], "O43": [9.14, 1.31, 8.48], "O46": [11.05, 2.97, 6.73], "O50": [0.99, 5.5, 6.46], "O51": [7.89, 2.65, 11.14], "O59": [9.85, 11.43, 0.12], "O60": [2.03, 3.57, 4.75], "O64": [9.83, 5.21, 7.76], "O65": [6.01, 9.31, 0.72], "O66": [1.59, 0.43, 4.47], "O72": [3.86, 3.21, 8.97], "O73": [4.38, 9.66, 8.42], "O79": [4.76, 2.58, 1.26], "O80": [9.27, 8.0, 8.48], "O81": [8.27, 10.14, 9.8], "O84": [7.39, 0.77, 12.2], "O85": [3.37, 8.8, 3.72], "O86": [6.53, 0.56, 8.24], "O87": [5.68, 2.91, 6.44], "O88": [11.96, 3.86, 9.29], "O90": [6.83, 9.22, 7.34], "O91": [10.13, 2.69, 12.74], "O92": [7.5, 0.03, 5.18], "O93": [5.95, 4.83, 8.65], "O94": [6.92, 5.31, 11.46], "O95": [2.83, 6.14, 4.36], "O104": [3.86, 4.97, 6.74], "C106": [7.2, 1.43, -0.47]}}, {"charge": "+1", "unpaired_electrons": 1, "carriers": "on or beside the defect", "formation_energy_in_r2scan_ev": 1.26, "correction_included_in_hse06_ev": 0.19, "bonds_of_the_added_C": "O at 1.34, O at 1.37, Al at 1.96 Å", "atoms_with_most_spin": [{"atom": "C106", "spin": 0.51}, {"atom": "O84", "spin": 0.14, "from_the_added_atom_angstrom": 1.3, "bonds": "C at 1.34, La at 2.54, La at 2.55 Å"}, {"atom": "O51", "spin": 0.1, "from_the_added_atom_angstrom": 1.4, "bonds": "C at 1.37, La at 2.44, La at 2.56, La at 2.69 Å"}], "unpaired_electrons_tried_in_either_method": [1], "starts": {"HSE06": 2, "r²SCAN": 34}, "largest_force_ev_per_angstrom": 0.023, "relaxed_positions_of_atoms_that_moved_over_0.15_angstrom": {"Al4": [2.44, 5.02, 5.66], "Al10": [7.71, 11.83, 9.34], "Al16": [11.34, 4.3, 7.78], "La22": [7.87, 2.0, 6.57], "La24": [10.99, 3.27, 4.49], "La25": [10.46, 2.35, 10.47], "La26": [11.45, 0.72, 6.97], "La28": [4.53, 11.27, 0.92], "La30": [2.32, 4.88, 9.98], "La33": [8.06, 9.87, 0.9], "La34": [8.03, 5.8, 9.37], "La36": [7.66, 8.3, 5.32], "La38": [5.61, 3.51, 10.81], "La41": [10.79, 9.92, 9.72], "La42": [3.47, 4.8, 2.36], "O43": [9.05, 1.39, 8.49], "O44": [8.96, 0.03, 2.69], "O45": [9.73, 6.69, 5.35], "O46": [11.02, 2.97, 6.74], "O50": [0.99, 5.47, 6.5], "O51": [7.9, 2.77, 11.19], "O54": [11.42, 1.44, 2.65], "O57": [8.56, 4.03, 5.46], "O59": [9.91, 11.44, 0.15], "O60": [2.01, 3.53, 4.8], "O64": [9.83, 5.22, 7.79], "O65": [5.96, 9.36, 0.68], "O70": [10.21, 7.97, 2.85], "O72": [3.86, 3.22, 8.97], "O73": [4.36, 9.63, 8.39], "O74": [3.44, 7.0, 9.5], "O79": [4.77, 2.63, 1.28], "O80": [9.26, 8.04, 8.51], "O81": [8.23, 10.19, 9.79], "O83": [7.83, 6.35, 3.41], "O84": [7.46, 0.79, 12.3], "O86": [6.49, 0.55, 8.21], "O87": [5.66, 2.91, 6.45], "O88": [11.94, 3.79, 9.32], "O90": [6.81, 9.21, 7.33], "O91": [10.17, 2.7, 12.8], "O92": [7.5, -0.01, 5.18], "O93": [5.97, 4.82, 8.64], "O94": [6.92, 5.38, 11.47], "O95": [2.8, 6.09, 4.36], "O104": [3.87, 4.97, 6.73], "C106": [7.11, 1.49, -0.47]}}, {"charge": "0", "unpaired_electrons": 0, "carriers": "on or beside the defect", "formation_energy_in_r2scan_ev": 4.49, "bonds_of_the_added_C": "O at 1.41, O at 1.45, Al at 1.94 Å", "other_minima": [{"uncorrected_energy_over_this_in_hse06_ev": 0.18, "unpaired_electrons": 2}, {"uncorrected_energy_over_this_in_hse06_ev": 0.33, "unpaired_electrons": 0}], "unpaired_electrons_tried_in_either_method": [0, 2], "starts": {"HSE06": 3, "r²SCAN": 45}, "largest_force_ev_per_angstrom": 0.034, "relaxed_positions_of_atoms_that_moved_over_0.15_angstrom": {"Al4": [2.46, 5.01, 5.66], "Al5": [9.94, 1.1, 1.68], "Al10": [7.7, 11.84, 9.35], "Al16": [11.36, 4.26, 7.8], "La22": [7.84, 1.98, 6.55], "La23": [11.26, 7.45, 7.13], "La24": [11.0, 3.26, 4.48], "La25": [10.31, 2.3, 10.46], "La26": [11.42, 0.7, 6.94], "La28": [4.69, 11.47, 0.73], "La30": [2.3, 4.86, 10.0], "La32": [2.45, 1.36, 9.19], "La33": [8.05, 9.94, 0.86], "La34": [8.04, 5.79, 9.38], "La35": [8.13, 4.52, 1.32], "La36": [7.68, 8.3, 5.29], "La38": [5.64, 3.48, 10.79], "La41": [10.79, 9.9, 9.7], "La42": [3.5, 4.81, 2.33], "O43": [9.01, 1.39, 8.43], "O44": [9.02, 0.01, 2.69], "O45": [9.76, 6.66, 5.35], "O46": [11.04, 2.96, 6.73], "O50": [1.03, 5.44, 6.54], "O51": [7.89, 2.82, 11.14], "O52": [3.98, 0.18, 10.42], "O54": [11.46, 1.44, 2.63], "O57": [8.55, 4.03, 5.48], "O59": [9.96, 11.45, 0.13], "O60": [2.01, 3.51, 4.82], "O61": [10.63, 8.32, 11.49], "O64": [9.85, 5.21, 7.8], "O65": [5.95, 9.41, 0.6], "O70": [10.21, 7.97, 2.87], "O72": [3.83, 3.25, 8.93], "O73": [4.36, 9.6, 8.36], "O74": [3.45, 6.95, 9.45], "O77": [0.59, 7.02, 9.04], "O80": [9.28, 8.02, 8.49], "O81": [8.24, 10.18, 9.75], "O83": [7.84, 6.37, 3.45], "O84": [7.56, 0.78, 12.35], "O86": [6.49, 0.53, 8.19], "O87": [5.63, 2.86, 6.44], "O88": [11.91, 3.71, 9.34], "O90": [6.82, 9.2, 7.3], "O91": [10.16, 2.69, 12.8], "O92": [7.51, -0.04, 5.15], "O93": [6.01, 4.79, 8.6], "O94": [6.92, 5.42, 11.46], "O95": [2.78, 6.08, 4.35], "O98": [0.3, 9.78, 7.04], "O104": [3.92, 4.98, 6.68], "C106": [6.99, 1.49, -0.49]}}, {"charge": "−1", "unpaired_electrons": 1, "carriers": "on or beside the defect", "formation_energy_in_r2scan_ev": 7.09, "correction_included_in_hse06_ev": -0.05, "bonds_of_the_added_C": "O at 1.35, Al at 2.01, La at 2.53 Å", "atoms_with_most_spin": [{"atom": "C106", "spin": 0.58}, {"atom": "O91", "spin": 0.17, "from_the_added_atom_angstrom": 1.4, "bonds": "C at 1.35, La at 2.36, La at 2.44, La at 2.99 Å"}], "other_minima": [{"uncorrected_energy_over_this_in_hse06_ev": 0.26, "unpaired_electrons": 1}, {"uncorrected_energy_over_this_in_hse06_ev": 1.12, "unpaired_electrons": 1, "carriers": "some trapped elsewhere in the film"}], "unpaired_electrons_tried_in_either_method": [1, 3], "starts": {"HSE06": 3, "r²SCAN": 41}, "largest_force_ev_per_angstrom": 0.035, "relaxed_positions_of_atoms_that_moved_over_0.15_angstrom": {"Al4": [2.3, 4.83, 5.81], "Al5": [9.82, 0.92, 1.57], "Al16": [11.15, 4.59, 8.16], "Al20": [9.11, -0.05, 4.53], "La24": [9.6, 3.16, 3.72], "La26": [11.81, 1.21, 6.82], "La28": [4.78, 11.07, 0.91], "La29": [6.23, 4.95, 4.94], "La33": [8.36, 9.37, 0.92], "La35": [7.89, 5.05, 1.37], "La40": [3.81, 1.87, 5.39], "La41": [10.64, 10.07, 9.46], "O44": [8.94, -0.02, 2.77], "O46": [10.61, 2.97, 7.83], "O49": [8.82, 6.24, -0.42], "O50": [1.02, 5.41, 6.82], "O51": [7.76, 3.26, 9.17], "O57": [8.53, 4.07, 5.63], "O60": [1.93, 3.12, 5.54], "O61": [10.74, 8.41, 11.39], "O63": [9.83, 1.37, 5.26], "O66": [1.79, 0.42, 4.36], "O72": [3.83, 3.1, 8.97], "O73": [4.32, 9.65, 8.44], "O77": [0.41, 7.41, 8.88], "O79": [5.06, 2.78, 1.36], "O82": [2.66, 0.72, 7.02], "O83": [7.82, 6.49, 3.44], "O84": [6.83, 0.78, 11.21], "O88": [11.33, 4.73, 9.9], "O89": [1.48, 2.58, 10.87], "O91": [8.68, 2.91, 11.89], "O92": [7.56, -0.17, 5.32], "O94": [6.76, 5.15, 11.41], "O95": [2.45, 5.75, 4.33], "O98": [0.39, 10.01, 6.84], "O102": [1.21, 4.03, 1.68], "O104": [3.87, 4.94, 6.65], "O105": [7.26, 3.38, 3.27], "C106": [9.13, 2.78, 1.27]}}, {"charge": "−2", "unpaired_electrons": 0, "carriers": "on or beside the defect", "formation_energy_in_r2scan_ev": 10.33, "correction_included_in_hse06_ev": 0.14, "bonds_of_the_added_C": "O at 1.46, Al at 1.95, La at 2.47 Å", "other_minima": [{"uncorrected_energy_over_this_in_hse06_ev": 0.06, "unpaired_electrons": 0}], "unpaired_electrons_tried_in_either_method": [0, 2], "starts": {"HSE06": 2, "r²SCAN": 35}, "largest_force_ev_per_angstrom": 0.036, "relaxed_positions_of_atoms_that_moved_over_0.15_angstrom": {"Al4": [2.3, 4.83, 5.8], "Al5": [9.76, 0.93, 1.58], "Al11": [1.09, 2.42, 0.98], "Al16": [11.16, 4.6, 8.13], "Al20": [9.12, -0.07, 4.54], "La24": [9.64, 3.14, 3.64], "La26": [11.81, 1.22, 6.83], "La27": [2.5, 9.89, 5.78], "La28": [4.79, 11.07, 0.92], "La29": [6.26, 4.95, 4.9], "La33": [8.4, 9.35, 0.94], "La35": [8.01, 4.97, 1.32], "La38": [6.0, 3.05, 10.76], "La40": [3.82, 1.88, 5.41], "La41": [10.64, 10.11, 9.47], "O44": [8.95, -0.12, 2.78], "O46": [10.62, 2.98, 7.81], "O48": [9.86, 9.74, 4.93], "O49": [8.85, 6.23, -0.48], "O50": [1.0, 5.44, 6.76], "O51": [7.74, 3.29, 9.12], "O57": [8.53, 4.06, 5.61], "O60": [1.94, 3.13, 5.55], "O61": [10.78, 8.4, 11.4], "O63": [9.85, 1.35, 5.25], "O66": [1.8, 0.43, 4.36], "O77": [0.41, 7.44, 8.85], "O78": [2.47, 7.98, 7.04], "O79": [5.03, 2.73, 1.36], "O80": [9.18, 8.43, 7.97], "O82": [2.67, 0.73, 7.02], "O83": [7.8, 6.5, 3.44], "O84": [6.83, 0.76, 11.2], "O88": [11.4, 4.75, 9.87], "O91": [8.65, 2.9, 11.84], "O92": [7.57, -0.2, 5.32], "O94": [6.78, 5.15, 11.41], "O95": [2.48, 5.75, 4.32], "O98": [0.39, 10.02, 6.84], "O104": [3.85, 4.93, 6.67], "O105": [7.24, 3.42, 3.25], "C106": [9.22, 2.77, 1.24]}}, {"charge": "−3", "unpaired_electrons": 1, "carriers": "on or beside the defect", "formation_energy_in_r2scan_ev": 12.77, "correction_included_in_hse06_ev": 0.61, "bonds_of_the_added_C": "Al at 1.96, Al at 1.98, Al at 2.05 Å", "atoms_with_most_spin": [{"atom": "C106", "spin": 0.76}], "unpaired_electrons_tried_in_either_method": [1], "starts": {"HSE06": 2, "r²SCAN": 34}, "largest_force_ev_per_angstrom": 0.02, "relaxed_positions_of_atoms_that_moved_over_0.15_angstrom": {"Al3": [3.64, 9.55, 10.16], "Al4": [2.22, 4.75, 5.35], "Al5": [8.09, 1.19, 0.78], "Al6": [4.54, 3.75, 7.66], "Al8": [1.12, 0.54, 2.82], "Al9": [11.05, 6.76, 10.87], "Al14": [5.93, 2.35, 2.83], "Al16": [11.35, 4.33, 7.7], "Al17": [10.93, 9.28, 4.12], "Al18": [5.83, 10.95, 4.44], "Al19": [9.69, 6.67, 3.44], "Al20": [8.63, 0.36, 4.11], "Al21": [1.89, 8.4, 8.63], "La24": [10.8, 3.22, 4.54], "La25": [10.64, 2.5, 10.21], "La26": [11.34, 0.45, 6.98], "La29": [6.23, 4.87, 4.86], "La30": [2.64, 5.21, 9.8], "La31": [4.93, 7.36, 7.57], "La32": [2.54, 0.98, 9.3], "La33": [8.27, 9.27, 1.57], "La35": [8.14, 4.88, 1.3], "La36": [7.92, 8.73, 5.45], "La39": [0.97, 8.71, 0.72], "La40": [3.39, 1.87, 5.15], "La41": [10.43, 10.02, 9.9], "O43": [9.1, 0.92, 8.77], "O44": [9.25, -1.26, 3.69], "O45": [9.5, 6.73, 5.2], "O46": [10.88, 2.78, 7.06], "O48": [10.32, 9.53, 5.81], "O49": [9.28, 5.68, -0.73], "O51": [7.59, 3.42, 9.04], "O52": [4.22, -0.05, 10.63], "O54": [11.38, 1.75, 2.79], "O55": [7.35, 6.15, 6.91], "O56": [5.7, 7.23, 5.17], "O58": [3.8, 9.04, 11.9], "O59": [9.13, 11.2, 0.2], "O60": [1.79, 3.42, 4.29], "O61": [10.61, 8.33, 11.6], "O63": [9.71, 1.28, 5.15], "O64": [9.89, 5.35, 7.7], "O66": [1.49, 0.43, 4.53], "O68": [4.93, 0.73, 3.51], "O69": [0.98, 8.32, 4.49], "O70": [10.65, 7.99, 2.91], "O71": [1.76, 6.76, 2.14], "O72": [3.96, 2.92, 9.12], "O73": [4.16, 9.83, 8.37], "O74": [3.36, 7.67, 9.64], "O78": [2.61, 7.81, 7.07], "O80": [9.19, 8.19, 8.31], "O81": [7.95, 10.01, 9.87], "O82": [2.37, 0.73, 6.98], "O83": [8.16, 6.92, 2.68], "O84": [7.19, 1.06, 11.17], "O88": [12.09, 4.13, 9.25], "O89": [1.28, 2.24, 10.95], "O91": [9.28, 2.72, 12.06], "O92": [7.41, -0.03, 5.39], "O93": [4.76, 5.3, 8.45], "O94": [6.94, 5.22, 11.37], "O95": [2.99, 5.94, 4.38], "O98": [0.78, 9.54, 7.54], "O99": [1.83, 9.69, 10.0], "O101": [11.67, 0.65, 9.34], "O102": [1.41, 4.05, 1.43], "O103": [11.92, 10.16, 2.9], "O104": [3.21, 3.97, 6.54], "O105": [7.0, 3.85, 2.95], "C106": [7.49, 1.04, 2.64]}}, {"charge": "−4", "unpaired_electrons": 0, "carriers": "on or beside the defect", "lowest_of_the_charges_tried_at_fermi_levels": "above 3.70 eV", "formation_energy_in_r2scan_ev": 15.49, "correction_included_in_hse06_ev": 1.18, "bonds_of_the_added_C": "Al at 1.99, Al at 1.99, Al at 2.00, Al at 2.30, La at 3.05, La at 3.13 Å", "unpaired_electrons_tried_in_either_method": [0], "starts": {"HSE06": 1, "r²SCAN": 23}, "largest_force_ev_per_angstrom": 0.032, "relaxed_positions_of_atoms_that_moved_over_0.15_angstrom": {"Al3": [3.64, 9.57, 10.18], "Al4": [2.2, 4.69, 5.34], "Al5": [7.99, 1.18, 0.91], "Al6": [4.5, 3.74, 7.66], "Al7": [2.26, 7.35, 3.72], "Al8": [1.08, 0.57, 2.82], "Al9": [11.06, 6.77, 10.85], "Al11": [1.06, 2.37, 1.05], "Al14": [6.09, 2.48, 2.75], "Al15": [5.15, 7.84, 3.66], "Al16": [11.33, 4.31, 7.71], "Al17": [10.91, 9.31, 4.11], "Al18": [5.86, 10.96, 4.2], "Al19": [9.68, 6.69, 3.45], "Al20": [8.53, 0.39, 4.08], "Al21": [1.89, 8.42, 8.62], "La24": [10.76, 3.2, 4.55], "La25": [10.56, 2.48, 10.26], "La26": [11.34, 0.41, 7.0], "La28": [4.62, 11.15, 1.11], "La29": [6.22, 4.84, 4.93], "La30": [2.61, 5.2, 9.8], "La31": [4.93, 7.38, 7.59], "La32": [2.52, 0.98, 9.3], "La33": [8.14, 9.32, 1.62], "La34": [8.02, 5.65, 9.28], "La35": [8.14, 4.95, 1.28], "La36": [7.89, 8.78, 5.44], "La39": [0.95, 8.71, 0.73], "La40": [3.38, 1.77, 5.08], "La41": [10.39, 10.04, 9.95], "La42": [3.6, 4.52, 2.24], "O44": [9.26, -1.21, 3.68], "O45": [9.49, 6.74, 5.21], "O46": [10.84, 2.76, 7.06], "O47": [4.83, 3.2, 3.88], "O48": [10.3, 9.52, 5.81], "O49": [9.3, 5.68, -0.74], "O51": [7.66, 3.4, 9.08], "O52": [4.15, -0.02, 10.68], "O54": [11.31, 1.75, 2.78], "O55": [7.35, 6.15, 6.94], "O56": [5.66, 7.16, 5.2], "O57": [8.54, 4.06, 5.51], "O58": [3.75, 9.02, 11.91], "O59": [9.06, 11.23, 0.27], "O60": [1.78, 3.38, 4.25], "O61": [10.62, 8.33, 11.58], "O63": [9.61, 1.32, 5.13], "O64": [9.9, 5.36, 7.7], "O66": [1.35, 0.45, 4.54], "O68": [4.42, 0.26, 3.54], "O69": [0.98, 8.31, 4.49], "O70": [10.65, 8.0, 2.93], "O71": [1.74, 6.75, 2.14], "O72": [3.95, 2.92, 9.12], "O73": [4.21, 9.83, 8.41], "O74": [3.36, 7.67, 9.63], "O77": [0.63, 7.19, 8.96], "O78": [2.63, 7.86, 7.04], "O79": [5.05, 2.7, 1.3], "O80": [9.21, 8.19, 8.41], "O81": [7.92, 10.0, 9.93], "O82": [2.36, 0.69, 6.97], "O83": [8.16, 6.95, 2.68], "O84": [7.15, 1.09, 11.19], "O85": [3.53, 8.54, 3.8], "O87": [5.81, 3.16, 6.65], "O89": [1.22, 2.25, 10.96], "O91": [9.2, 2.71, 12.16], "O92": [7.38, -0.09, 5.38], "O93": [4.7, 5.3, 8.42], "O94": [6.93, 5.22, 11.35], "O95": [2.97, 5.88, 4.37], "O97": [5.02, 6.56, 2.43], "O98": [0.75, 9.54, 7.54], "O99": [1.82, 9.69, 9.99], "O101": [11.64, 0.65, 9.37], "O102": [1.37, 4.05, 1.43], "O103": [11.94, 10.17, 2.89], "O104": [3.21, 3.9, 6.51], "O105": [7.1, 3.92, 2.99], "C106": [7.17, 0.8, 2.69]}}]}